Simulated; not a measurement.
{"formula": "Rb2ZnBr4", "space_group": "Pnma", "property": "lattice thermal conductivity", "of": {"temperature_K": 300}, "method": {"name": "harmonic phonons by finite displacements in r²SCAN+rVV10", "program": "Our DFT code for the forces and phonopy 4.13 for the interpolation, with our own scripts for the force constants and sums", "known_error": "In our tests of r²SCAN, 11 of 136 crystals with a measured structure had an imaginary mode, and in 7 crystals whose lowest mode was at 20i to 73i cm⁻¹, VASP's lay within 9 cm⁻¹ of it."}, "notes": ["Wavevectors q are in the reciprocal axes of the conventional cell.", "The remaining notes are on the crystal's structure and ground state.", "The gap of a halide in r²SCAN+rVV10 is typically 25 to 35% too narrow, by our tests."], "caution": "Some of these results are doubtful; see the notes after them.", "structure": {"cell": {"a": 9.661, "b": 7.488, "c": 13.178}, "sites": [["Rb", "4c", 0.0207, 0.25, 0.1707], ["Rb", "4c", 0.3778, 0.25, 0.9163], ["Zn", "4c", 0.2741, 0.25, 0.5763], ["Br", "4c", 0.0205, 0.25, 0.9082], ["Br", "4c", 0.1849, 0.25, 0.4055], ["Br", "8d", 0.1746, 0.5079, 0.6548]], "relaxed_in": "r²SCAN+rVV10", "starting_structure": "a calculated one from the Materials Project"}, "values": {"conductivity_W_per_m_K": null}, "ground_state": {"method": "r²SCAN+rVV10", "program": "our DFT code", "energy_above_hull_meV_per_atom": 0, "magnetic_order": "none"}, "notes_on_the_results": {"notes": ["No conductivity was calculated, since the Boltzmann equation needs every phonon to be real.", "There are imaginary modes at 2 of the 8 wavevectors that were calculated. The lowest calculated mode is 11i cm⁻¹ at q = (1/2, 0, 0). It has 89% of its kinetic energy on Br. Br moves furthest. So the crystal would probably distort at 0 K, unless zero-point motion prevents it. Heat can make such a structure stable, which harmonic phonons can't show."]}, "run_times": {"this_property": ["Our DFT code, r²SCAN+rVV10 single point (28 atoms, 16 k-points): 58 s on 4 vCPUs (Intel Xeon).", "Our DFT code, r²SCAN+rVV10 single point, 109 runs: from 8 s (28 atoms, 16 k-points) to 92 s (56 atoms, 8 k-points) on 16 vCPUs, summing to 62 min.", "Our DFT code, r²SCAN DFPT permittivity and Born charges with their ground state (28 atoms, 12 k-points, further k-points of its own for the field's response): 70 s on 16 vCPUs (Intel Xeon).", "phonopy, phonon spectrum and thermal properties from given force constants (28 atoms): 6 s on 4 vCPUs (AMD EPYC).", "phonopy, phonon density of states from given force constants (28 atoms): 3 s on 4 vCPUs (AMD EPYC).", "Together these used 17 vCPU-hours."]}}